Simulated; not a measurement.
{"series": "Li on Si's site in 4H-SiC, at each charge, as a scatterer of heat", "what_changes": "the charge", "about": "These values are gathered from the members' own records, and the series may have further members that aren't given here. A pair of members is compared in the methods that have both. The methods disagree on it if two put it in opposite orders, each by more than any stated margin, and it's otherwise too close to tell if one is within that margin. Signs are counted likewise. A percentage is null where the mean size is within the margin. Agreement between methods doesn't show that they're right.", "quantities": [{"quantity": "the thermal resistivity that 1e20 defects per cm³ add at 300 K, in m K/kW", "methods_and_checks": ["Each value is from VASP's force constants in that method, our T-matrix for one defect, and phono3py's Boltzmann equation, with our own sum over the three lowest branches. HSE06 and PBEsol take part of their force constants from r²SCAN, so the three aren't independent. Scattering by free carriers is left out, and for dopants that give them the measured added resistivity is typically four times r²SCAN's. For other impurities r²SCAN's is typically off by a factor of 1.6, either way. Both missed our pass mark of 1.5. Defects nearly always lower the conductivity, so the tally of signs says little here."], "members": [{"member": "a charge of 0", "note": "It's at 2a (0, 0, 0).", "r²SCAN": 3.22, "HSE06": 3.38, "PBEsol": 3.51}, {"member": "a charge of −3", "note": "It's at 2a (0, 0, 0).", "r²SCAN": 1.35, "HSE06": 1.36, "PBEsol": 1.5}], "agreement": {"all methods": {"on_each_member's_sign": {"agree": 2, "disagree": 0}, "on_each_pair's_order": {"agree": 1, "disagree": 0}}, "HSE06 against r²SCAN": {"on_each_member's_sign": {"agree": 2, "disagree": 0}, "on_each_pair's_order": {"agree": 1, "disagree": 0}, "mean_difference": 0.085, "mean_absolute_difference_as_percent_of_the_mean_size": 3.7, "mean_absolute_difference_in_changes_between_members_as_percent_of_their_mean_size": 8.0}, "PBEsol against r²SCAN": {"on_each_member's_sign": {"agree": 2, "disagree": 0}, "on_each_pair's_order": {"agree": 1, "disagree": 0}, "mean_difference": 0.22, "mean_absolute_difference_as_percent_of_the_mean_size": 9.6, "mean_absolute_difference_in_changes_between_members_as_percent_of_their_mean_size": 7.5}}}, {"quantity": "the fall in the conductivity, as a mean over directions, at 300 K with 1e20 defects per cm³, in per cent", "methods_and_checks": ["Each value is from VASP's force constants in that method, our T-matrix for one defect, and phono3py's Boltzmann equation, with our own sum over the three lowest branches. HSE06 and PBEsol take part of their force constants from r²SCAN, so the three aren't independent. Scattering by free carriers is left out, and for dopants that give them the measured added resistivity is typically four times r²SCAN's. For other impurities r²SCAN's is typically off by a factor of 1.6, either way. Both missed our pass mark of 1.5. Defects nearly always lower the conductivity, so the tally of signs says little here."], "members": [{"member": "a charge of 0", "note": "It's at 2a (0, 0, 0).", "r²SCAN": 57.0, "HSE06": 60.6, "PBEsol": 59.2}, {"member": "a charge of −3", "note": "It's at 2a (0, 0, 0).", "r²SCAN": 35.8, "HSE06": 38.2, "PBEsol": 38.3}], "agreement": {"margin": 1.0, "all methods": {"on_each_member's_sign": {"agree": 2, "disagree": 0}, "on_each_pair's_order": {"agree": 1, "disagree": 0}}, "HSE06 against r²SCAN": {"on_each_member's_sign": {"agree": 2, "disagree": 0}, "on_each_pair's_order": {"agree": 1, "disagree": 0}, "mean_difference": 3.0, "mean_absolute_difference_as_percent_of_the_mean_size": 6.5, "mean_absolute_difference_in_changes_between_members_as_percent_of_their_mean_size": 5.7}, "PBEsol against r²SCAN": {"on_each_member's_sign": {"agree": 2, "disagree": 0}, "on_each_pair's_order": {"agree": 1, "disagree": 0}, "mean_difference": 2.35, "mean_absolute_difference_as_percent_of_the_mean_size": 5.1, "mean_absolute_difference_in_changes_between_members_as_percent_of_their_mean_size": 1.4}}}, {"quantity": "the guest's mean stiffness against being moved alone, as a change in per cent from that of the atom that it replaces", "methods_and_checks": ["Each value is from VASP's force constants in that method, our T-matrix for one defect, and phono3py's Boltzmann equation, with our own sum over the three lowest branches. HSE06 and PBEsol take part of their force constants from r²SCAN, so the three aren't independent. Scattering by free carriers is left out, and for dopants that give them the measured added resistivity is typically four times r²SCAN's. For other impurities r²SCAN's is typically off by a factor of 1.6, either way. Both missed our pass mark of 1.5."], "members": [{"member": "a charge of 0", "note": "It's at 2a (0, 0, 0).", "r²SCAN": -81.0, "HSE06": -82.0, "PBEsol": -81.0}, {"member": "a charge of −3", "note": "It's at 2a (0, 0, 0).", "r²SCAN": -73.0, "HSE06": -73.0, "PBEsol": -73.0}], "agreement": {"margin": 2.0, "all methods": {"on_each_member's_sign": {"agree": 2, "disagree": 0}, "on_each_pair's_order": {"agree": 1, "disagree": 0}}, "HSE06 against r²SCAN": {"on_each_member's_sign": {"agree": 2, "disagree": 0}, "on_each_pair's_order": {"agree": 1, "disagree": 0}, "mean_difference": -0.5, "mean_absolute_difference_as_percent_of_the_mean_size": 0.6, "mean_absolute_difference_in_changes_between_members_as_percent_of_their_mean_size": 12.5}, "PBEsol against r²SCAN": {"on_each_member's_sign": {"agree": 2, "disagree": 0}, "on_each_pair's_order": {"agree": 1, "disagree": 0}, "mean_difference": 0.0, "mean_absolute_difference_as_percent_of_the_mean_size": 0.0, "mean_absolute_difference_in_changes_between_members_as_percent_of_their_mean_size": 0.0}}}]}